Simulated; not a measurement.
{"formula": "VNi4Ge", "space_group": "C2/m", "property": "altermagnetism and spin splitting", "method": {"name": "r²SCAN", "program": "dft", "known_error": "Its classing of a given order agreed with a second analysis for all 137 antiferromagnets in our tests, so it is as sure as the calculated order and structure."}, "caution": "The crystal's structure or ground state is in some doubt; see the notes after the results.", "values": {"is_altermagnet": false, "largest_spin_moment_within_a_sphere_μB": 0.29}, "structure": {"cell": {"a": 4.247, "b": 7.696, "c": 4.247, "beta": 103.82}, "sites": [["V", "2a", 0, 0, 0], ["Ni", "4g", 0, 0.3344, 0], ["Ni", "4h", 0, 0.1637, 0.5], ["Ge", "2d", 0, 0.5, 0.5]], "relaxed_in": "r²SCAN", "starting_structure": "a calculated one from the Alexandria database"}, "ground_state": {"method": "r²SCAN", "program": "dft", "energy_above_hull_meV_per_atom": 38, "magnetic_order": "antiferromagnetic", "kind_of_order_is_decided_in_this_method": false}, "notes_on_the_results": {"notes": ["In the calculated order, spins are parallel out to 4.25 Å, and opposed in all of the V–V pairs at 4.40 Å and in none at 5.24 Å. The real crystal's pattern can be another.", "It isn't an altermagnet, since a translation takes one spin's atoms to the other's, which makes the two spins' bands the same at every k-point. None of the orders that were searched is one.", "The remaining notes are on the crystal's structure and ground state.", "The magnetic order is undecided, since the lowest states are too close to rank with confidence. DFT often gives a metal weak moments that the real one lacks, so this one's may not be real."]}}